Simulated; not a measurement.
{"formula": "C30H12F6N2O2S4", "space_group": "P-1", "property": "refractive index and optical absorption", "method": {"name": "r²SCAN+rVV10 by independent particles, moved to HSE06's gap, without excitons, local fields, phonons or spin–orbit coupling", "program": "dft", "known_error": "In our tests on three crystals of molecules or rare-gas atoms the refractive index was 6 to 9% too high, partly because their relaxed cells are denser than the measured ones."}, "notes": ["Local fields, which are strong in a molecule or a molecular ion, would lower the index most along its bonds, and can halve the birefringence, though they hardly changed a carbonate's.", "The onsets rest on HSE06's gap, which is too narrow in such crystals, and leave out excitons, which lower a real edge and so take back much of that error, or reverse it. In our two tests, that gap lay 0.3 and 0.4 eV above the measured edge of absorption.", "Coordinates of k are in the reciprocal axes of the conventional cell."], "caution": "The crystal's structure or ground state is in some doubt; see the notes after the results.", "structure": {"cell": {"a": 6.393, "b": 7.623, "c": 14.298, "alpha": 77.82, "beta": 81.25, "gamma": 65.77}, "sites": [["C", "2i", 0.0354, 0.1422, 0.2348], ["C", "2i", 0.0423, 0.2917, 0.54], ["C", "2i", 0.0415, 0.3228, 0.191], ["C", "2i", 0.0901, 0.5711, 0.8873], ["C", "2i", 0.0946, 0.9329, 0.8006], ["C", "2i", 0.1308, 0.589, 0.5302], ["C", "2i", 0.1675, 0.3949, 0.5647], ["C", "2i", 0.1812, 0.4044, 0.2237], ["C", "2i", 0.2183, 0.829, 0.8806], ["C", "2i", 0.2168, 0.648, 0.9236], ["C", "2i", 0.2654, 0.6548, 0.5712], ["C", "2i", 0.3333, 0.6152, 0.2266], ["C", "2i", 0.3439, 0.9172, 0.9234], ["C", "2i", 0.4047, 0.51, 0.6377], ["C", "2i", 0.4396, 0.4796, 0.3036], ["H", "2i", 0.0895, 0.4295, 0.9196], ["H", "2i", 0.0996, 0.072, 0.7663], ["H", "2i", 0.13, 0.0601, 0.2974], ["H", "2i", 0.2537, 0.8038, 0.5558], ["H", "2i", 0.3107, 0.5688, 0.9864], ["H", "2i", 0.3612, 0.7483, 0.1993], ["O", "2i", 0.0752, 0.1213, 0.5742], ["N", "2i", 0.1909, 0.5732, 0.1833], ["S", "2i", 0.3557, 0.2864, 0.3192], ["S", "2i", 0.3703, 0.2928, 0.6473], ["F", "2i", 0.2046, 0.0398, 0.983], ["F", "2i", 0.4383, 0.0222, 0.8558], ["F", "2i", 0.4841, 0.2188, 0.025]], "relaxed_in": "r²SCAN+rVV10", "starting_structure": "a measured one from the Crystallography Open Database"}, "values": {"refractive_index_at_long_wavelengths": 2.07, "electronic_permittivity": 4.44, "refractive_index_at_589_nm": 3.48, "refractive_index_at_589_nm_by_polarisation": {"at 51° from c": 1.75, "at 49° from b": 2.21, "at 38° from a": 6.46}, "birefringence_at_long_wavelengths": 1.017, "birefringence_at_589_nm": 4.706, "abbe_number": null, "onset_of_direct_absorption_at_1_per_μm_eV": 2.06, "onset_above_band_gap_eV": 0.32, "onset_of_direct_absorption_at_10_per_μm_eV": 2.1, "direct_absorption_at_589_nm_per_μm": 14, "efficiency_of_an_ideal_solar_cell_0.5_μm_thick_by_direct_absorption_percent": 11.1}, "ground_state": {"method": "r²SCAN+rVV10", "program": "dft", "energy_above_hull_meV_per_atom": 289, "magnetic_order": "none"}, "notes_on_the_results": {"notes": ["Every transition is moved up by 0.52 eV, which makes the least direct gap 1.80 eV, as in HSE06. The band gap in HSE06 is 1.74 eV, and without phonons nothing is absorbed between the two.", "The transition across r²SCAN+rVV10's least direct gap, at a point near k = (0.43, 0.17, −0.24), is forbidden or nearly so: its Kane energy 2|p|²/m is under 0.01 eV. The first transition at that point whose mean Kane energy is 1 eV or more lies 1.04 eV higher.", "Some polarisation reaches 1 per μm at 1.93 eV, but from 2.25 to 2.74 eV none does, and only at 2.93 eV do they all. The first polarisation lies at 25° from c and the last at 46° from b, 57° apart. In between, the strongest absorption falls back to 0.00 per μm, at 2.34 eV.", "Up to 9 eV, the mean ε₂, smoothed by 0.1 eV, has 10 peaks, of which the lowest in energy and the most prominent are 4.9 at 2.1 eV, 10 at 2.9 eV, 2.7 at 3.4 eV and 3.0 at 5.9 eV.", "Light of 589 nm lies above the direct gap, so the index there is the real part of a complex one, which we haven't tested and which can change fast with the wavelength. The mean index doesn't rise from 656 nm to 486, where it is 2.43 and 2.36, so it has no Abbe number.", "The mean indices, the absorption, its onsets and the efficiency are from n and k averaged over the three principal polarisations, whose permittivities are the eigenvalues of the complex tensor. The electronic permittivity is the mean of those eigenvalues in the static limit, and so needn't be the mean index squared. At 589 nm the three polarisations have indices of 1.76, 2.22 and 6.46, and coefficients 4πk/λ of 2.8, 0.18 and 40 per μm. The onsets that are given for single polarisations are for linear ones, which needn't be these. Where the polarisations differ much, a real film or powder can be far from their mean, depending on its grains' size and orientation.", "Sunlight (AM1.5G) offers 21.3 mA/cm² above the band gap of 1.74 eV, of which a film 500 nm thick on a mirror, with no reflection at its front, absorbs 8.5 by direct transitions. With only the radiative loss of a perfect absorber with that gap, a film's efficiency would be 11.1%.", "At photon energies where a polarisation has a negative ε₁ and an ε₂ under 0.05, it reflects light and hardly absorbs it, so its k counts as zero in the absorption, the onsets and the efficiency. That holds for a uniform film, and for these smeared lines, which have no far tails. Lines with tails could absorb much of that light, and so could a film of very fine grains, unless all three ε₁ are negative. Counting that k would raise the efficiency from 11.1 to 11.9%.", "The remaining notes are on the crystal's structure and ground state.", "In our tests on crystals of molecules, so narrow a gap in r²SCAN+rVV10 was typically 25 to 40% narrower than HSE06's, which may itself be too narrow."]}, "run_times": {"this_property": ["HSE06 single point with band energies (56 atoms, 18 k-points, bands at 10 k-points): 53 s on 32 vCPUs (Intel Xeon).", "r²SCAN+rVV10 single point with independent-particle optics (56 atoms, 32 k-points, 16-point k-mesh for the optics, 254 bands, k·p interpolation between the k-points): 34 s on 16 vCPUs (AMD EPYC).", "r²SCAN+rVV10 single point with independent-particle optics (56 atoms, 32 k-points, 1 k-point for the optics, 68 empty bands): 45 s on 16 vCPUs (Intel Xeon).", "Together these used 49 vCPU-minutes."]}}